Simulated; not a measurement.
{"formula": "MgSiO3", "space_group": "Pbcn", "property": "lattice thermal conductivity", "of": {"temperature_K": 300}, "method": {"name": "the phonons' Boltzmann equation with three-phonon, four-phonon and isotope scattering, and wave-like tunnelling between branches, on forces from r²SCAN", "program": "The DFT code, phono3py 4.13 and FourPhonon 1.3, with our own scripts for the force constants", "known_error": "In our test of r²SCAN near 300 K on 44 crystals that are bonded in three dimensions, it lay typically 13% above single crystals' measured values and 50% above polycrystals', and one in ten was off by a factor of 2."}, "notes": ["The conductivity is a mean over directions, for the perfect lattice as it is at 0 K, whether or not that survives to this temperature.", "The force constants were fitted to the forces in 36 randomly displaced supercells, with Born charges found by perturbation theory with r²SCAN.", "The strongest bonds set the cubic forces' share, which says little of a loosely held atom.", "The carriers' medians are weighted by the heat that each mode carries, and that of the free path needn't be the product of the other two. These medians follow whichever modes still carry the heat, so more scattering can raise them.", "The carriers' speed along a direction is only its part that way, and the figures that name no direction are of the mean.", "Branches are counted from the lowest at each wavevector.", "The phonons' mesh has 105 wavevectors, and a listed mode's share of the heat is that of all its equivalent wavevectors together. The modes nearest Γ also stand for the longer waves that the mesh misses, so their shares, and those of the lowest frequencies, depend on the mesh.", "Tunnelling between branches is in the conductivity, and is left out of the shares of the heat and of the medians.", "An element's sites are numbered in the order in which the structure lists them.", "Wavevectors q are in the reciprocal axes of the conventional cell.", "The remaining notes are on the crystal's structure and ground state.", "A real form can lie above another if it is made at high pressure or temperature. DFT can also misrank two forms, as r²SCAN puts rutile above anatase, and hcp Co above bcc.", "The gap in r²SCAN is typically 20 to 30% too narrow, by our tests."], "caution": "The crystal's structure or ground state is in some doubt; see the notes after the results.", "values": {"conductivity_W_per_m_K": 5.1, "conductivity_by_axis_W_per_m_K": {"a": 3.1, "b": 3.7, "c": 8.4}, "isotopically_pure_conductivity_W_per_m_K": 5.2, "conductivity_in_100_nm_grains_W_per_m_K": 4.3, "conductivity_by_axis_within_one_100_nm_grain_W_per_m_K": {"a": 2.8, "b": 3.0, "c": 7.1}, "frequency_below_which_heat_is_carried_in_100_nm_grains_cm-1": {"50%": 134, "90%": 375}, "percent_of_heat_by_the_lowest_three_branches_in_100_nm_grains": 38, "lattice_thermal_diffusivity_mm2_per_s": 2.0, "isochoric_heat_capacity_MJ_per_m3_K": 2.5, "heat_carriers": {"median_free_path_nm": 11, "median_speed_km_per_s": 3.9, "median_lifetime_ps": 2.8, "percent_of_heat_capacity_that_carries_half_the_heat": 1.6}, "heat_carriers_along_the_best_direction": {"median_speed_km_per_s": 3.5, "median_lifetime_ps": 2.4, "percent_of_heat_capacity_that_carries_half_the_heat": 1.5}, "heat_carriers_along_the_worst_direction": {"median_speed_km_per_s": 2.5, "median_lifetime_ps": 3.4, "percent_of_heat_capacity_that_carries_half_the_heat": 0.65}, "frequency_below_which_heat_is_carried_cm-1": {"50%": 110, "90%": 341}, "percent_of_heat_by_frequency_cm-1": {"0 to 50": 11, "50 to 100": 33, "100 to 150": 19, "150 to 200": 11, "200 to 250": 9, "250 to 300": 4, "300 to 350": 3, "350 to 400": 2, "400 to 450": 2, "450 to 500": 1, "over 500": 4}, "percent_of_heat_by_branch": {"1": 19, "2": 17, "3": 10, "4": 8, "5": 5, "6": 2, "7 to 120": 40}, "modes_that_carry_the_most_heat": [{"branch": 1, "at": "q = (0, 0, 1/7)", "equivalent_wavevectors": 2, "frequency_cm-1": 40, "speed_km_per_s": 4.7, "lifetime_ps": 22, "percent_of_heat": 3.6}, {"branch": 3, "at": "q = (0, 1/5, 0)", "equivalent_wavevectors": 2, "frequency_cm-1": 54, "speed_km_per_s": 6.9, "lifetime_ps": 12, "percent_of_heat": 3.4}, {"branch": 4, "at": "q = (0, 1/5, 1/7)", "equivalent_wavevectors": 4, "frequency_cm-1": 98, "speed_km_per_s": 7.2, "lifetime_ps": 5.3, "percent_of_heat": 3.3}, {"branch": 1, "at": "q = (0, 1/5, 1/7)", "equivalent_wavevectors": 4, "frequency_cm-1": 52, "speed_km_per_s": 4.0, "lifetime_ps": 14, "percent_of_heat": 2.9}, {"branch": 2, "at": "q = (0, 0, 1/7)", "equivalent_wavevectors": 2, "frequency_cm-1": 48, "speed_km_per_s": 5.2, "lifetime_ps": 14, "percent_of_heat": 2.9}, {"branch": 3, "at": "q = (0, 0, 1/7)", "equivalent_wavevectors": 2, "frequency_cm-1": 75, "speed_km_per_s": 7.5, "lifetime_ps": 6.5, "percent_of_heat": 2.7}, {"branch": 2, "at": "q = (1/3, 0, 1/7)", "equivalent_wavevectors": 4, "frequency_cm-1": 78, "speed_km_per_s": 5.1, "lifetime_ps": 6.1, "percent_of_heat": 2.4}, {"branch": 2, "at": "q = (0, 1/5, 0)", "equivalent_wavevectors": 2, "frequency_cm-1": 40, "speed_km_per_s": 5.0, "lifetime_ps": 15, "percent_of_heat": 2.2}], "heat_capacity_weighted_anharmonic_linewidth_percent_of_frequency": 1.7, "cubic_forces_at_classical_thermal_displacements_percent_of_harmonic": 13, "four_phonon_percent_of_heat_carrying_phonons_scattering": 9, "tunnelling_percent_of_conductivity": 16}, "measured": ["Measured on MgSiO3 (enstatite, Pbca): thermal conductivity 4.34 W/(m K) (293 K).", "Measured on MgSiO3 (enstatite, Pbca): thermal conductivity 4.5 W/(m K) (298 K, average of literature measurements, mostly 20-35 C).", "Measured on MgSiO3 (enstatite, Pbca): thermal conductivity 4.47 W/(m K) (293 K)."], "structure": {"cell": {"a": 9.264, "b": 8.727, "c": 5.318}, "sites": [["Mg", "4c", 0, 0.0962, 0.25], ["Mg", "4c", 0, 0.7372, 0.25], ["Si", "8d", 0.2078, 0.4088, 0.0662], ["O", "8d", 0.1181, 0.0939, 0.5783], ["O", "8d", 0.123, 0.2502, 0.0696], ["O", "8d", 0.1505, 0.5247, 0.2899]], "relaxed_in": "r²SCAN", "starting_structure": "a calculated one from the Materials Project"}, "ground_state": {"method": "r²SCAN", "program": "dft", "energy_above_hull_meV_per_atom": 6, "magnetic_order": "none"}, "notes_on_the_results": {"notes": ["The conductivity would be 9% higher without four-phonon scattering, and 1% lower in the relaxation-time approximation.", "Our own correction for the longest sound waves, which phono3py's mesh samples poorly, gives 11% of the conductivity.", "The grains' walls are taken to scatter every phonon. The conductivity in grains includes 0.83 W/(m K) of tunnelling, which was calculated again with the walls' scattering added to the modes' widths. The values by axis within one grain include tunnelling.", "Tunnelling isn't calculated again for the mean values without four-phonon scattering and with one isotope of each element, but is held at 0.83 W/(m K).", "By the fitted force constants, the lowest optical mode at Γ is 80 cm⁻¹, with 63% of its kinetic energy on O (34% on O2 and 23% on O3), 25% on Si and 13% on Mg (12% on Mg2); and the lowest mode of the waves that double the cell, at q = (1/2, 0, 0), is 68 cm⁻¹, moving the atoms mostly along c, with 54% of its kinetic energy on O (31% on O3 and 12% on O1), 28% on Si and 18% on Mg. A mode can be low because its atoms are heavy, so these shares needn't show which atom is held most loosely.", "A separate calculation of its harmonic spectrum, by frozen waves, found no imaginary mode at its own wavevectors.", "The remaining notes are on the crystal's structure and ground state.", "The crystal's relaxation moved far from the starting structure.", "The crystal lies 6 meV per atom above another structure of this formula, a measured one (COD 1548551) in space group P2_1/c."]}, "run_times": {"this_property": ["Drawing of randomly displaced supercells: 3 s on 4 vCPUs (AMD EPYC).", "r²SCAN single point, 40 runs: from 7 s (120 atoms, 3 k-points) to 45 s (200 atoms, 2 k-points) on 16 vCPUs, summing to 10 min.", "r²SCAN DFPT permittivity and Born charges with their ground state (40 atoms, 24 k-points, further k-points of its own for the field's response): 17 s on 16 vCPUs (AMD EPYC).", "phono3py and FourPhonon, phonon Boltzmann transport with three-phonon scattering and randomly sampled four-phonon processes, after a fit of force constants to given forces (40 atoms, 105 three-phonon q-points): 6.3 min on 16 vCPUs (AMD EPYC).", "Together these used 4.5 vCPU-hours."]}}